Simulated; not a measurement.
{"formula": "Ba3Si6O9N4", "space_group": "P3", "property": "vacancy", "of": {"defect": "Ba vacancy", "site": ["Ba", "1c", "2/3", "1/3", 0.1891], "charge": 0}, "method": {"name": "r²SCAN supercell, relaxed in a fixed cell", "program": "dft", "known_error": "In 25 pure metals the vacancy's energy was 0.3 eV from the measured one on average and up to 1.1 eV off, and five vacancies other than O's in compounds with a gap were 0.2 to 1.1 eV too low; no alloy or metallic compound was checked, and of magnetic compounds only two oxides, whose O vacancies were 0.3 and 0.9 eV too high."}, "notes": ["It is in a supercell of 132 atoms that repeats every 12.6 Å.", "In the compound the chemical potential of Ba is at most its element's, and wherever it is lower, the vacancy costs less by as much.", "Only the neutral defect was calculated, though in a crystal with a gap a charged one may cost less.", "An element's sites are numbered in the order in which the structure lists them.", "The remaining notes are on the crystal's structure and ground state.", "The gap in r²SCAN is typically 20 to 30% too narrow, by our tests."], "caution": "Some of these results are doubtful; see the notes after them.", "structure": {"cell": {"a": 7.256, "c": 6.796}, "sites": [["Ba", "1a", 0, 0, 0], ["Ba", "1b", "1/3", "2/3", 0.1277], ["Ba", "1c", "2/3", "1/3", 0.1891], ["Si", "3d", 0.0403, 0.7868, 0.4843], ["Si", "3d", 0.451, 0.0738, 0.6962], ["O", "3d", 0.0097, 0.7205, 0.257], ["O", "3d", 0.1188, 0.4107, 0.5447], ["O", "3d", 0.3924, 0.016, 0.9226], ["N", "1a", 0, 0, 0.5333], ["N", "3d", 0.4251, 0.2942, 0.6319]], "relaxed_in": "r²SCAN", "starting_structure": "a calculated one from the Materials Project"}, "values": {"formation_energy_with_its_atom_put_in_its_element_eV": 10.05, "the_same_with_no_atom_moved_eV": 11.19, "element_as": "bcc Ba (space group Im-3m)", "change_of_net_moment_muB": null}, "ground_state": {"method": "r²SCAN", "program": "dft", "energy_above_hull_meV_per_atom": 0, "magnetic_order": "none"}, "notes_on_the_results": {"notes": ["Of the sites that DFT relaxed, the cheapest is Ba3.", "Relaxing moves the nearest atoms: 6 O by 0.14 to 0.38 Å outwards.", "It has no moment. A state with 2.0 μB lies 0.11 eV lower in this cell. It was set aside, since it lies higher once each has its estimated correction for band filling. That estimate is rough for such a vacancy, so its moment is unsure. The crystal's gap in r²SCAN is 5.12 eV, and the vacancy leaves 2.0 holes in the valence band or near it. Electrons or holes crowd the band of so small a cell, and an estimate of that, 0.15 eV, has been taken off the energy. Even so, the vacancy's energy can lie 0.5 eV from a lone one's.", "Many real oxides, nitrides and halides trap a hole on one or two anions beside a cation's vacancy, and a functional without exact exchange tends to spread it. So such a vacancy's empty levels may lie much deeper in the gap, and nothing here shows that it is a shallow acceptor.", "A learned potential (PET-OMat) gave DFT its first guesses, and found no other low minimum by pushing the atoms around this vacancy. From the undistorted crystal, DFT reached the same energy. 12 further starting structures for DFT had a new bond between two of the vacancy's anions. Those gave no clearly lower form. Also relaxed: Ba1 from its first guess, 0.12 eV higher (its largest move is O's 0.32 Å); Ba2, 0.55 eV higher (its largest move is O's 0.23 Å); Ba3 from a starting structure with bonded anions, 1.15 eV higher (its largest move is O's 1.23 Å and its shortest new contact is N–O at 1.62 Å); Ba1 from a starting structure with bonded anions, 2.09 eV higher; Ba1 from a starting structure with bonded anions, 3.39 eV higher."]}, "run_times": {"this_property": ["The learned potential PET-OMat, relaxations of a supercell with a vacancy (131 atoms, 3 defect positions): 3.5 min on 16 vCPUs (AMD EPYC).", "r²SCAN relaxation in a fixed cell, 32 runs (3 k-points): from 29 s (132 atoms, 5 steps) to 2.7 min (131 atoms, spin-polarised, 6 steps) on 16 vCPUs (AMD EPYC), summing to 39 min.", "r²SCAN single point, 47 runs (131 atoms): from 22 s (3 k-points) to 87 s (12 k-points, spin-polarised) on 16 vCPUs, summing to 40 min.", "r²SCAN single point, 2 runs (22 atoms): 15 s (18 k-points) and 25 s (72 k-points) on 4 vCPUs (AMD EPYC).", "Together these used 22 vCPU-hours.", "Its runs, timed or not, include those on the perfect crystal, but not any shared ones behind its element's energy."]}}